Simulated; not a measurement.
{"formula": "Sr5Si2P6", "space_group": "Pbam", "property": "refractive index and optical absorption", "method": {"name": "r²SCAN+rVV10 by independent particles, moved to HSE06's gap, without excitons, local fields, phonons or spin–orbit coupling", "program": "dft", "known_error": "In our tests on 54 crystals with direct gaps over 1.2 eV, it missed the refractive index measured below the gap by 3% on average, while Abbe numbers were about a quarter too high, and absorption near the edge was often only half the measured."}, "notes": ["Coordinates of k are in the reciprocal axes of the conventional cell."], "caution": "Some of these results are doubtful; see the notes after them.", "values": {"refractive_index_at_long_wavelengths": 2.88, "electronic_permittivity": 8.3, "refractive_index_at_589_nm": 3.19, "refractive_index_at_589_nm_by_polarisation": {"along a": 3.17, "along b": 3.18, "along c": 3.22}, "birefringence_at_long_wavelengths": 0.038, "birefringence_at_589_nm": 0.048, "abbe_number": null, "onset_of_direct_absorption_at_1_per_μm_eV": 1.37, "onset_above_band_gap_eV": 0.51, "onset_of_direct_absorption_at_10_per_μm_eV": 2.73, "direct_absorption_at_589_nm_per_μm": 5.1, "efficiency_of_an_ideal_solar_cell_0.5_μm_thick_by_direct_absorption_percent": 19.0}, "structure": {"cell": {"a": 11.959, "b": 13.621, "c": 3.942}, "sites": [["Sr", "2a", 0, 0, 0], ["Sr", "4g", 0.1192, 0.2356, 0], ["Sr", "4g", 0.123, 0.5721, 0], ["Si", "4h", 0.2227, 0.9022, 0.5], ["P", "4g", 0.1471, 0.8199, 0], ["P", "4h", 0.09, 0.3957, 0.5], ["P", "4h", 0.1779, 0.0648, 0.5]], "relaxed_in": "r²SCAN+rVV10", "starting_structure": "a guess, made by putting other elements into another crystal's structure, and relaxing or resizing it with learned potentials"}, "ground_state": {"method": "r²SCAN+rVV10", "program": "dft", "energy_above_hull_meV_per_atom": 58, "magnetic_order": "none"}, "notes_on_the_results": {"notes": ["Every transition is moved up by 0.37 eV, which makes the least direct gap 0.91 eV, as in HSE06. The band gap in HSE06 is 0.86 eV, and without phonons nothing is absorbed between the two.", "The transition across r²SCAN+rVV10's least direct gap, at a point near k = (0.11, 0, 0), is forbidden or nearly so: its Kane energy 2|p|²/m is under 0.01 eV. The first transition at that point whose mean Kane energy is 1 eV or more lies 0.85 eV higher.", "Direct absorption that is under 1 per μm, but can still matter in a thick piece, begins at the least direct gap of 0.91 eV.", "Some polarisation reaches 1 per μm at 1.32 eV, and at 1.45 eV all of them do, a spread of 0.14 eV. By axis, it is first reached at 1.45 eV along a, 1.37 eV along b and 1.32 eV along c.", "Up to 8 eV, the mean ε₂, smoothed by 0.1 eV, has a peak of 12 at 4.1 eV.", "Light of 589 nm lies above the direct gap, so the index there is the real part of a complex one, which we haven't tested and which can change fast with the wavelength. The mean index rises by 0.2667 from 656 to 486 nm, for an Abbe number of 8.2, which doesn't count, since the crystal absorbs at or near those wavelengths.", "Sunlight (AM1.5G) offers 52.1 mA/cm² above the band gap of 0.86 eV, of which a film 500 nm thick on a mirror, with no reflection at its front, absorbs 36.3. With only the radiative loss of a perfect absorber with that gap, a film's efficiency would be 19.0%.", "The onsets share the error of HSE06's gap. In our tests on 27 semiconductors to which it gave under 1 eV, HSE06 missed the measured gap by 0.2 eV on average.", "The remaining notes are on the crystal's structure and ground state.", "In r²SCAN+rVV10, a gap as narrow as this crystal's is often half the real one, or less."]}, "run_times": {"this_property": ["HSE06 single point with band energies (26 atoms, 24 k-points, bands at 5 k-points): 35 s on 32 vCPUs (AMD EPYC).", "r²SCAN+rVV10 single point with independent-particle optics, 2 runs (26 atoms, 81 k-points): 35 s (1 k-point for the optics, 89 empty bands) and 7.0 min (167 empty bands, k·p interpolation between the k-points) on 16 vCPUs (AMD EPYC).", "Together these used 2.3 vCPU-hours."]}}